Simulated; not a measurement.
{"step": "CH3NC(CH3)(O)O* → CH3C(O)O* + CH3N*", "face": "Cu(111)", "about": "Part of a network of reactions for the thermal atomic layer deposition of Cu on itself. The slab was cut from the crystal at rev-vdW-DF2's lattice (a = 3.608 Å), and is 6.2 Å thick, with its lowest 50% of atoms held. In rev-vdW-DF2's tests of this slab with Cl, CO and an adatom, a finer k-mesh than the energies' moved an energy of adsorption by up to 0.02 eV (1.4%), a wider cell (where the site was the same) by 0.03 eV (2.2%), and more held layers by 0.04 eV (3.0%), where the percentages are of those energies' mean size.", "method": "Plane-wave PAW DFT in our DFT code. rev-vdW-DF2 made the structures and vibrations, from starts that learned potentials proposed, and r²SCAN+rVV10, optB88-vdW and RPBE are single points on those structures. optB88-vdW is close kin to rev-vdW-DF2, so their agreement shows little, and RPBE has no dispersion, so it binds large fragments too weakly. A star marks what is adsorbed. Each fragment is alone in its cell on a clean face, where a film that grows is crowded and rough. Energies are electronic, with no zero-point energy unless they say so. The slab is Cu64, with its lowest 32 atoms held, in a cell of 0.90 nm² by 25 Å, with a dipole correction. Its k-mesh is 2×2 shifted for structures and 4×4 shifted for energies, which are extrapolated from a Gaussian smearing of 0.2 eV. Each energy had a search for lower electronic states. rev-vdW-DF2's also tested for a magnet, and the other methods have spin only where it found one. Wavenumbers are with the slab held still, so by the reduced mass the stretch of a bond to one of its atoms is too low, by up to about half where that atom is much the lighter. Reactants and products are each at their lowest found, and apart, from runs that aren't among those timed here. Atoms count as bonded within 1.22 times the sum of their covalent radii plus 0.1 Å, and hollows of different stacking aren't told apart.", "search": "The learned potential PET-MAD began 18 scans and 40 guesses with the bonds half made, and refined the lowest, which it also tried at 24 other places. Another learned potential climbed from 32 copies of the lowest tops. DFT tried 4 of the lowest paths, and a lower one may exist. Moves between sites and conformers are taken to be faster than the step. One calculator jumped between all these structures, which is the likely cause of any warning on its trajectory's energy.", "known_errors": ["Against 15 barriers of small molecules on Ru, Rh, Ir and NiAl, derived from measurements (three are those of functionals that match molecular beams, one of them RPBE), the mean absolute error was 0.41 eV (46% of the mean size) in rev-vdW-DF2, 0.50 (55%) in r²SCAN+rVV10, 0.35 (39%) in optB88-vdW and 0.16 (18%) in RPBE. On average rev-vdW-DF2 put the 7 from the gas 0.56 eV (77%) too low, the 5 splittings on the surface 0.29 eV (31%) too low and the 3 recombinations 0.28 eV (22%) too high. In rev-vdW-DF2, 29 differences between them of over 0.2 eV (0.87 on average) were 58% off, and 86% had the right sign. So rev-vdW-DF2 missed our pass mark (0.2 eV and 25%, with differences under 50% off and 85% right in sign). RPBE met it. Trends between faces are barely tested. No measured case had a halogen, a precursor or a large ligand, or was on Mo or a silicide.", "A random 162 steps were searched again on PET-MAD alone, about three times as hard and from another seed. In rev-vdW-DF2 its top was over 0.1 eV lower (about 14% of a typical barrier) in 24, and that much higher in 11. Only 10 of the lower ones were converged saddles that lead to the products, and those were at most 0.5 eV lower.", "As a test of the program alone, VASP made r²SCAN+rVV10 single points on the same structures for 1099 steps of smaller fragments without spin. Its barriers differed from our DFT code's by a mean 0.004 eV (0.6% of their mean size), and by at most 0.03."], "outcome": "The top is a saddle that was converged on DFT's forces, with a negative curvature along its mode. DFT relaxations from its two sides gave the structures before and after it. Those could stop at 0.05 eV/Å, so either may be a shelf and no true minimum.", "top_above_the_reactants_eV": {"rev-vdW-DF2": 0.41, "r²SCAN+rVV10": 0.47, "optB88-vdW": 0.4, "RPBE": 0.24, "range": "0.23 eV, 61% of their mean size (0.07 eV without RPBE)"}, "reaction_energy_eV": {"rev-vdW-DF2": -1.25, "r²SCAN+rVV10": -1.18, "optB88-vdW": -1.27, "RPBE": -1.77, "range": "0.59 eV, 43% of their mean size (0.09 eV without RPBE)", "signs": "agree"}, "rates": {"about": "By transition-state theory, at kT/h over the highest in free energy of the top and the two sides, with no tunnelling, diffusion or count of equivalent paths. Where two fragments meet, a constant is per site, and is to be multiplied by both coverages. The adsorbate's atoms vibrate harmonically on a rigid slab, with imaginary modes and those under 50 cm⁻¹ raised to that, which understates the entropy of what is loosely bound.", "°C": [200, 300, 400], "forward": {"rev-vdW-DF2_zero_point_change_to_the_top_eV": -0.05, "rev-vdW-DF2_prefactor_over_the_top_at_300_°C_per_s": "1.6e+13", "log10_rate_constant_per_s": {"rev-vdW-DF2": [9.3, 10.0, 10.5], "r²SCAN+rVV10": [8.6, 9.5, 10.1], "optB88-vdW": [9.4, 10.1, 10.6], "RPBE": [11.0, 11.5, 11.8], "range": [2.4, 2.0, 1.7], "range_without_RPBE": [0.8, 0.6, 0.5]}}, "backward": {"rev-vdW-DF2_zero_point_change_to_the_top_eV": -0.04, "rev-vdW-DF2_prefactor_over_the_top_at_300_°C_per_s": "1.6e+11", "log10_rate_constant_per_s": {"rev-vdW-DF2": [-6.0, -3.0, -0.9], "r²SCAN+rVV10": [-6.0, -3.0, -0.9], "optB88-vdW": [-6.1, -3.1, -1.0], "RPBE": [-9.9, -6.2, -3.6], "range": [3.9, 3.2, 2.7], "range_without_RPBE": [0.1, 0.1, 0.1]}}}, "in_rev-vdW-DF2": {"apart": {"CH3NC(CH3)(O)O*": "N to 2 Cu; C to 1 Cu; O to 3 Cu (×2)", "CH3C(O)O*": "O to 1 Cu (×2)", "CH3N*": "N to 3 Cu"}, "along_the_path": {"before": {"eV_against_the_top_on_the_structures_mesh": -0.3, "parting_N5–C6_Å": 1.52, "bonded": "N to 2 Cu; O to 2 Cu; O to 1 Cu"}, "top": {"eV_against_the_top_on_the_structures_mesh": 0.0, "parting_N5–C6_Å": 1.97, "bonded": "N to 2 Cu; O to 2 Cu; O to 1 Cu"}, "after": {"eV_against_the_top_on_the_structures_mesh": -1.67, "parting_N5–C6_Å": 3.76, "bonded": "N to 3 Cu; O to 1 Cu (×2)"}}, "at_the_top": {"bonds_to_the_slab_Å": {"N5–Cu(s)": [1.93, 2.02], "O11–Cu(s)": [1.98, 2.11], "O12–Cu(s)": [1.93]}, "own_bonds_Å": {"C1–N5": 1.46, "C6–C7": 1.51, "C6–O11": 1.37, "C6–O12": 1.29}, "bader_charge_e": -1.35, "bader_charges_e": {"C1": 0.31, "N5": -0.93, "C6": 1.37, "C7": 0.04, "O11": -1.09, "O12": -1.13}, "work_function_eV": {"clean": 5.02, "with_it": 4.66}, "d_band_centre_of_the_bonded_atoms_when_clean_eV": -2.44, "largest_move_of_a_slab_atom_Å": 0.19, "wavenumbers_cm-1": "395i 84 97 108 171 196 218 230 253 290 309 371 405 493 549 619 815 966 989 993 1038 1061 1125 1302 1342 1375 1385 1407 1427 1433 2767 2894 2937 2959 3029 3064", "structure_Å": "C1 0.00 0.00 2.58; H2 -0.61 0.49 3.36; H3 0.67 -0.73 3.07; H4 0.65 0.80 2.16; N5 -0.87 -0.64 1.59; C6 -1.81 -2.21 2.30; C7 -1.58 -2.19 3.80; H8 -2.01 -1.29 4.24; H9 -2.10 -3.07 4.21; H10 -0.52 -2.28 4.05; O11 -1.07 -3.17 1.66; O12 -3.03 -2.00 1.92; Cu(s) -0.30 -1.92 0.13; Cu(s) -1.73 0.31 0.15; Cu(s) -1.72 -4.18 0.08; Cu(s) -3.13 -1.93 -0.01"}}, "run_times": ["a search for a fragment's poses with the learned potential PET-MAD (76 atoms): 779 s on 16 vCPUs (AMD EPYC).", "a search for a step's saddles with the learned potential PET-MAD (76 atoms): 1,035 s on 16 vCPUs (Intel Xeon).", "rev-vdW-DF2 search for a saddle and its ends in our DFT code, with the learned potential PET-MAD choosing the steps, 2 runs (76 atoms): 547 to 683 s each on 16 vCPUs (AMD EPYC).", "rev-vdW-DF2 relaxation of a slab in our DFT code (64 atoms): 33 s on 16 vCPUs (AMD EPYC).", "rev-vdW-DF2 single point on a slab in our DFT code, with a search for lower electronic states, 3 runs (64 to 76 atoms): 22 to 346 s each on 16 vCPUs (AMD EPYC).", "r²SCAN+rVV10 single point on a slab in our DFT code, with a search for lower electronic states, 2 runs (64 to 76 atoms): 209 to 210 s each on 16 vCPUs (AMD EPYC).", "optB88-vdW single point on a slab in our DFT code, with a search for lower electronic states, 2 runs (64 to 76 atoms): 73 to 87 s each on 16 vCPUs (AMD EPYC, Intel Xeon).", "RPBE single point on a slab in our DFT code, with a search for lower electronic states, 2 runs (64 to 76 atoms): 50 to 70 s each on 16 vCPUs (AMD EPYC).", "searches for saddles and their ends with a learned potential, and not DFT (76 atoms): 21 s on one shared H100.", "rev-vdW-DF2 force constants of an adsorbate by finite differences in our DFT code, 2 runs (76 atoms): 740 to 1,757 s each on 16 vCPUs (AMD EPYC, Intel Xeon)."]}